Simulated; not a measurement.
{"formula": "Zr6RhSb2", "space_group": "P-62m", "property": "Mössbauer parameters", "of": {"nucleus": "121Sb"}, "method": {"name": "r²SCAN", "program": "dft", "known_error": "In our tests its isomer shifts missed 16 measured ones by 0.5 mm/s on average, and its quadrupole couplings missed 83 measured ones of various elements, three of them Sb's, by 10% in the median."}, "notes": ["The parameters are for atoms at rest. Velocities are for the γ ray of 37.13 keV. The coupling is eQVzz, for the ground level's tabulated quadrupole moment Q of −543 mb (Stone, IAEA, INDC(NDS)-0833, 2021).", "The isomer shift is against InSb, from the density at the nucleus by a straight line that is fitted to the measured shifts of 16 sites. In our tests that line put InSb itself at +0.47 mm/s, and not at zero. How well it ranks similar crystals hasn't been tested.", "Spin–orbit coupling is left out, which can move the gradients at and beside Sb. In our tests it moved some heavy elements' by next to nothing, and Bi's in Bi₂Se₃ by over half."], "values": {"sites": {"Sb": {"isomer_shift_mm_per_s": 2.11, "quadrupole_coupling_mm_per_s": -0.31, "Vzz_1e21_V_per_m2": 0.7, "asymmetry": 0, "Vzz_axis": "along c"}}}, "structure": {"cell": {"a": 7.875, "c": 3.648}, "sites": [["Zr", "3f", 0.4065, 0, 0], ["Zr", "3g", 0.7517, 0, 0.5], ["Rh", "1a", 0, 0, 0], ["Sb", "2d", "1/3", "2/3", 0.5]], "relaxed_in": "r²SCAN", "starting_structure": "a calculated one from the Open Quantum Materials Database"}, "ground_state": {"method": "r²SCAN", "program": "dft", "energy_above_hull_meV_per_atom": 0, "magnetic_order": "none"}, "notes_on_the_results": {"notes": ["By Löwdin's projections, Sb's valence shell holds 1.48 s and 3.75 p electrons, of which the p orbital along the axis of Vzz holds 1.23 electrons, and the two across it 1.26 each on average. These counts move charge from anions to cations, so they compare only between sites with like neighbours, and to about 0.03 electron. In our tests an imbalance of under 0.2 electron followed the gradient poorly. In a few test crystals an s electron was worth about −19 mm/s of shift, and a p electron +1."]}, "run_times": {"this_property": ["r²SCAN single point with electric field gradients (9 atoms, 2,662 k-points): 21 s on 16 vCPUs (AMD EPYC).", "r²SCAN single point with electric field gradients (9 atoms, 1,088 k-points): 38 s on 4 vCPUs (AMD EPYC).", "r²SCAN single point (9 atoms, 686 k-points): 42 s on 4 vCPUs (AMD EPYC).", "Together these used 11 vCPU-minutes."]}}